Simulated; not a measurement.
{"formula": "Ac3CuAl2O9", "space_group": "P-3m1", "property": "magnetic ground state among collinear orders", "method": {"name": "r²SCAN", "program": "dft", "known_error": "On insulators without a U in our tests, it told rightly whether a magnet has a net moment or is an antiferromagnet in 124 of 135, missed measured ordered moments by 0.4 μB on average, and gave an order to 9 of 22 that really have none."}, "notes": ["The moments are spins alone, and a site's is that within a sphere whose radius is about 0.4 of its atom's shortest bond.", "A label such as O2 counts that element's sites, in the structure's order.", "The values with spin–orbit coupling rest on a further run, with no atom moved and the spins started along c. All the others leave it out."], "caution": "Some of these results are doubtful; see the notes after them.", "values": {"magnetic_order": "antiferromagnetic", "kind_of_order_is_decided_in_this_method": true, "net_moment_μB_per_formula_unit": 0.0, "site_moments_μB": {"Cu": [1.01, -1.01], "O2": [0.12, -0.12]}, "with_spin_orbit": {"sizes_of_spin_moments_μB": {"Cu": 1.01}}, "without_it_on_the_same_k_points": {"sizes_of_spin_moments_μB": {"Cu": 1.01}}, "list_of_orders": [{"order": "the ground state's order (spins opposed in 2/3 of the Cu–Cu pairs at 5.49 Å and none at 6.73 Å)", "energy_meV_per_magnetic_atom": -26}, {"order": "spins opposed in 2/3 of the Cu–Cu pairs at 5.49 Å and all at 6.73 Å", "energy_meV_per_magnetic_atom": -26}, {"order": "spins opposed in none of the Cu–Cu pairs at 5.49 Å and all at 6.73 Å", "energy_meV_per_magnetic_atom": -1.0}, {"order": "parallel spins", "energy_meV_per_magnetic_atom": 0}]}, "structure": {"cell": {"a": 5.492, "c": 6.736}, "sites": [["Cu", "1a", 0, 0, 0], ["Al", "2d", "1/3", "2/3", 0.341], ["Ac", "1b", 0, 0, 0.5], ["Ac", "2d", "1/3", "2/3", 0.8389], ["O", "3f", 0.5, 0, 0.5], ["O", "6i", 0.1704, 0.8296, 0.1715]], "relaxed_in": "r²SCAN", "starting_structure": "a calculated one from the Alexandria database"}, "ground_state": {"method": "r²SCAN", "program": "dft", "energy_above_hull_meV_per_atom": 32}, "notes_on_the_results": {"notes": ["By their coarse meshes of k-points, the list's energies can be several meV off.", "Spins are opposed in 2/3 of the Cu–Cu pairs at 5.49 Å and in none at 6.74 Å. The spins form alternating (100) layers, 4.8 Å apart.", "This is the lowest state found from five collinear starts. The list's distances and energies, per Cu, are from rougher runs with fewer k-points, on the structure relaxed from parallel spins. With the two compared states relaxed and with the full k-points, this state lies 27 meV per Cu below parallel spins. The list leaves out the state without moments, which lies at +545.", "By our own fit to the orders' energies, the Cu–Cu pairs at 5.49 Å favour opposed spins, yet this order has 1/3 of them parallel. So a non-collinear order, which this search leaves out, is likely to be lower.", "Without a U, the gap in r²SCAN of a compound with moments on an open d shell can be several times too narrow."]}}